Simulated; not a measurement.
{"formula": "Y5Zr", "space_group": "Cmmm", "property": "Bader charges", "method": {"name": "r²SCAN, with Bader's analysis of the density", "program": "our DFT code", "known_error": "In our tests on over 100 crystals, our DFT code's and VASP's mean charges of an element differed by 0.01 e in the median, and by about 0.3 e at most, in perchlorates, where our DFT code's match a calculation with all the electrons."}, "notes": ["Sites are numbered by element in the order of the structure's list, and are given only where an element's atoms differ by 0.05 e or more.", "A Bader charge is not an oxidation state: in a salt it's usually smaller, and in an alloy it also counts how the atoms share the space.", "Our own script averages the atoms' charges, and gives any maximum of the density on a bond between two like atoms of a non-metal or metalloid to those atoms."], "caution": "Some of these results are doubtful; see the notes after them.", "values": {"mean_charges_e": null}, "structure": {"cell": {"a": 5.047, "b": 14.67, "c": 5.054}, "sites": [["Y", "2a", 0, 0, 0], ["Y", "4i", 0, 0.3397, 0], ["Y", "4j", 0, 0.1596, 0.5], ["Zr", "2c", 0.5, 0, 0.5]], "relaxed_in": "r²SCAN", "starting_structure": "a calculated one from the Alexandria database"}, "ground_state": {"method": "r²SCAN", "program": "our DFT code", "energy_above_hull_meV_per_atom": 118, "magnetic_order": "antiferromagnetic", "kind_of_order_is_decided_in_this_method": false}, "notes_on_the_results": {"notes": ["A run for this analysis departs from the ground state's: a moment differs by 0.33 μB. So one of the two isn't converged, or they are in different states. For that reason its figures, which follow, don't count as the crystal's values.", "Bader charges, in e, as each element's mean: Y +0.47 and Zr −2.30.", "The density has maxima away from the nuclei, whose 0.07 electrons per formula unit belong to no atom.", "Where an element's atoms differ, their charges by site are: Y1 +0.41, Y2 +0.49 and Y3 +0.48.", "The atoms' regions have mean volumes, in Å³, of: Y 27.4 and Zr 49.2.", "The remaining notes are on the crystal's structure and ground state.", "Another structure of this formula, one from Alexandria in space group Cm, lies 46 meV per atom below the crystal.", "The magnetic order is undecided, since the lowest states are too close to rank with confidence. DFT often gives a metal weak moments that the real one lacks, so this one's may not be real.", "In its magnetic order, a distortion shifts atoms by up to 0.05 Å, which is averaged out in the structure that is given."]}, "run_times": {"this_property": ["Our DFT code, r²SCAN single point with Bader charges, 2 runs (24 atoms, 128 k-points, spin-polarised): 8.3 to 8.4 min each on 16 vCPUs (Intel Xeon)."]}}